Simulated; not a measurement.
{"formula": "ZnPdF4", "space_group": "I-4", "property": "band gap under pressure", "method": {"name": "r²SCAN, from cells of slightly less and more volume with the shape and atoms relaxed, at 0 K", "program": "dft", "known_error": "In our tests of r²SCAN on nine mostly stiff crystals without moments, the gap's dE/d ln V was on average 1.0 eV from the measured one and its dE/dP 7 meV per GPa, though a soft crystal's error per GPa can be many times that."}, "caution": "Some of these results are doubtful; see the notes after them.", "values": {"gap_slope_with_pressure_meV_per_GPa": -122, "gap_slope_with_log_volume_eV": 3.16, "least_direct_gap_slope_with_log_volume_eV": 3.23, "hydrostatic_bulk_modulus_GPa": 25.8}, "structure": {"cell": {"a": 6.971, "c": 3.291}, "sites": [["Zn", "2a", 0, 0, 0], ["Pd", "2c", 0, 0.5, 0.25], ["F", "8g", 0.0757, 0.2269, 0.2836]], "relaxed_in": "r²SCAN", "starting_structure": "a calculated one from the Alexandria database"}, "ground_state": {"method": "r²SCAN", "program": "dft", "energy_above_hull_meV_per_atom": 126, "band_gap_eV": 0.77, "magnetic_order": "none"}, "notes_on_the_results": {"notes": ["With 2% less and more volume (steps of 0.02 in ln V), and the shape and atoms relaxed, the pressure changes by +0.56 and −0.47 GPa, which is a bulk modulus of 25.8 GPa. Each 1% of volume changes a by 0.07% and c by 0.87%.", "The r²SCAN gap changes by −66 meV when squeezed and by +60 meV when stretched, so dE/d ln V is 3.16 eV and dE/dP is −122.4 meV per GPa.", "The least direct gap changes by −67 meV when squeezed and by +62 meV when stretched, so its dE/d ln V is 3.23 eV and its dE/dP is −125.2 meV per GPa.", "In this method a strain lowers the structure's energy, so it is mechanically unstable, and these results are for it with its symmetry kept.", "The remaining notes are on the crystal's structure and ground state.", "The crystal's relaxation moved far from the starting structure.", "In our tests on compounds of Rh, Ir, Pd, Pt or Au with oxygen or a halogen, so narrow a gap in r²SCAN was typically 45 to 65% narrower than HSE06's, which may itself be too wide."]}, "run_times": {"this_property": ["r²SCAN relaxation in a fixed cell, 5 runs (6 atoms, 648 k-points): from 6 s (2 steps) to 11 s (4 steps) on 16 vCPUs (AMD EPYC), summing to 44 s.", "r²SCAN single point with band energies, 3 runs (6 atoms, 320 k-points, bands at 63 k-points): 13 s each on 4 vCPUs (AMD EPYC), summing to 39 s.", "Together these used 14 vCPU-minutes."]}}